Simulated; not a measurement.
{"material": "amorphous Al₀.₅B₀.₅O₀.₃₃N₀.₇₈ on GaN", "family": "amorphous insulators on GaN and silicon carbide", "design": {"channel": "GaN", "host": "Al", "guest": "B", "share": 0.5, "nitrogen": 0.7}, "what": "one cell of amorphous Al₀.₅B₀.₅O₀.₃₃N₀.₇₈", "formula": "Al33B33N52O21", "method": "Quenched from the melt with the learned potential PET-MAD, which also gave the vibrations, and relaxed with its cell in r²SCAN (our DFT code). The gap with vibrations is from one snapshot, so its difference from the gap at rest is noisy. A gap is at Γ. It passes over one filled level for every 20 anions, and up to as many empty ones that are spread over fewer than ten atoms. The optical permittivity is from r²SCAN in VASP.", "check_against_measurements": {"summary": "Barriers for holes were compared with 18 photoemission values from three groups, mostly of simple oxides on GaN. A change of insulator within one group's values was 0.63 eV off, against 1.03 eV for predicting no change, but among the metal oxides alone it was hardly better than predicting no change. Barriers for electrons failed the same check (1.6 eV off, no better than no change), and oxynitrides, the interface's own dipole and the other properties are unchecked.", "properties": {"barrier for holes": {"bar": "missed, with an error in a change of 0.63 eV, where 0.5 was allowed and predicting no change gives 1.03", "least_change_taken_as_resolved": "0.65 eV"}}, "failed": {"barrier for electrons": "an error in a change of 1.63 eV, against a bar of 0.50 and 1.60 for predicting no change"}}, "known_limit": "Against 12 measured cases on GaN and SiC, ten of this method's conduction edges were within about 0.8 eV, as often high as low. MgO's was about 3 eV too low, and that of an oxide of Al and Ti 1.5 eV too high. So a change in the barrier for electrons between insulators was no better than predicting none.", "caveats": ["By our own rule, a cell is partly crystallised if its cations' strongest Bragg peak is over half a perfect crystal's. Glassy ones have 0.15 to 0.4 of it, and some lie between.", "The hybrid's gaps of these glasses can miss those of real films by about 2 eV either way. Silica's is 9.9 eV against a measured 8.9 (Afanas'ev and Stesmans, 2000), and MgO's barriers on GaN are 2.3 eV for holes and 0.1 for electrons, against a measured 1.2 and 2.8 (Supardan and colleagues, 2019)."], "quench_ps": 14.7, "partly_crystallised": false, "density_g_cm3": 2.552, "optical_permittivity_zz": 3.462, "gap_ev": {"r2scan": 3.468, "hse06": 4.345, "dielectric_dependent_pbe0": 5.41, "dielectric_dependent_pbe0_with_vibrations": 5.169}, "cations": {"Al": {"anions_around": 4.242, "median_bond_angstrom": 1.879}, "B": {"anions_around": 2.939, "median_bond_angstrom": 1.446}}, "largest_force_left_ev_angstrom": 0.029, "structure_from_learned_potential": {"lattice_angstrom": [[11.474, 0.0, 0.0], [0.0, 11.474, 0.0], [0.0, 0.0, 11.474]], "sites_fractional": [["O", 0.5978, 0.788, 0.3679], ["Al", 0.4703, 0.2098, 0.7822], ["O", 0.5799, 0.0908, 0.5717], ["O", 0.6636, 0.6032, 0.9218], ["N", 0.5066, 0.2232, 0.3794], ["Al", 0.4103, 0.6044, 0.5622], ["B", 0.5669, 0.5764, 0.7057], ["Al", 0.7995, 0.6921, 0.902], ["Al", 0.4373, 0.2539, 0.2285], ["N", 0.911, 0.6472, 0.0185], ["B", 0.5381, 0.0002, 0.6467], ["B", 0.7573, 0.6595, 0.6721], ["N", 0.6196, 0.9743, 0.0443], ["Al", 0.9466, 0.5487, 0.7614], ["O", 0.1329, 0.7986, 0.7068], ["N", 0.5044, 0.678, 0.6737], ["N", 0.9632, 0.1377, 0.139], ["N", 0.7683, 0.9714, 0.4425], ["Al", 0.8885, 0.7415, 0.1572], ["N", 0.1198, 0.59, 0.0759], ["B", 0.8951, 0.1501, 0.0334], ["Al", 0.229, 0.433, 0.3178], ["Al", 0.8908, 0.4768, 0.0303], ["B", 0.7975, 0.0123, 0.3255], ["O", 0.2179, 0.4014, 0.4802], ["N", 0.5197, 0.473, 0.763], ["B", 0.2874, 0.9175, 0.4823], ["O", 0.3868, 0.3994, 0.296], ["N", 0.7242, 0.1005, 0.2813], ["Al", 0.1837, 0.6543, 0.7239], ["B", 0.3666, 0.4137, 0.0264], ["B", 0.2698, 0.278, 0.0463], ["N", 0.7453, 0.8437, 0.9219], ["N", 0.5631, 0.1902, 0.9231], ["N", 0.1509, 0.3035, 0.2679], ["Al", 0.2404, 0.6709, 0.4217], ["N", 0.9087, 0.2793, 0.7558], ["N", 0.0485, 0.0291, 0.4873], ["B", 0.9953, 0.1149, 0.5707], ["N", 0.5503, 0.2799, 0.6674], ["O", 0.7638, 0.8316, 0.1311], ["B", 0.8069, 0.923, 0.8499], ["N", 0.4439, 0.4889, 0.9657], ["Al", 0.0654, 0.2651, 0.1403], ["B", 0.9155, 0.4997, 0.5359], ["N", 0.2789, 0.1995, 0.6804], ["B", 0.2281, 0.4697, 0.579], ["O", 0.0831, 0.5844, 0.8077], ["N", 0.4018, 0.2914, 0.0614], ["Al", 0.2466, 0.0506, 0.1491], ["Al", 0.38, 0.116, 0.3958], ["N", 0.2173, 0.1598, 0.4292], ["O", 0.923, 0.759, 0.4019], ["N", 0.4774, 0.0386, 0.7576], ["N", 0.6898, 0.5457, 0.6753], ["N", 0.1784, 0.5873, 0.2972], ["B", 0.9867, 0.0513, 0.2282], ["O", 0.5868, 0.6081, 0.161], ["Al", 0.0784, 0.87, 0.8377], ["N", 0.8482, 0.6763, 0.7497], ["B", 0.8739, 0.6575, 0.3783], ["N", 0.3185, 0.1515, 0.2488], ["Al", 0.6902, 0.4735, 0.8296], ["N", 0.2429, 0.4025, 0.0461], ["Al", 0.2895, 0.0435, 0.725], ["B", 0.4988, 0.2137, 0.0293], ["B", 0.9662, 0.3162, 0.6524], ["B", 0.5165, 0.027, 0.0971], ["N", 0.0267, 0.2366, 0.5762], ["O", 0.7768, 0.4474, 0.1258], ["Al", 0.4476, 0.8272, 0.3702], ["N", 0.7744, 0.1793, 0.0181], ["N", 0.6983, 0.7237, 0.5745], ["O", 0.2232, 0.4037, 0.6806], ["Al", 0.1163, 0.1136, 0.9218], ["Al", 0.526, 0.6506, 0.3029], ["O", 0.8265, 0.6409, 0.2652], ["N", 0.4331, 0.7384, 0.9878], ["Al", 0.1125, 0.8845, 0.576], ["B", 0.2904, 0.3122, 0.7331], ["N", 0.9161, 0.0626, 0.6507], ["B", 0.1217, 0.8156, 0.0892], ["N", 0.0259, 0.393, 0.0554], ["B", 0.5128, 0.3969, 0.6531], ["O", 0.2588, 0.9545, 0.5957], ["B", 0.0382, 0.6665, 0.0053], ["B", 0.1243, 0.0758, 0.3989], ["Al", 0.538, 0.6118, 0.0145], ["Al", 0.1369, 0.8726, 0.2832], ["Al", 0.503, 0.3921, 0.4071], ["N", 0.5342, 0.1499, 0.133], ["O", 0.745, 0.0324, 0.8232], ["N", 0.1127, 0.0378, 0.2741], ["N", 0.4694, 0.453, 0.552], ["B", 0.9248, 0.9435, 0.6785], ["N", 0.4035, 0.6763, 0.4206], ["O", 0.3033, 0.6733, 0.8175], ["N", 0.9105, 0.9728, 0.2845], ["N", 0.219, 0.8861, 0.1334], ["N", 0.195, 0.1769, 0.044], ["N", 0.0854, 0.7841, 0.9756], ["Al", 0.6518, 0.1391, 0.4142], ["Al", 0.8759, 0.1266, 0.7871], ["O", 0.9606, 0.1268, 0.9278], ["Al", 0.5963, 0.0281, 0.8808], ["B", 0.1282, 0.4624, 0.0532], ["B", 0.6929, 0.2327, 0.9352], ["Al", 0.7102, 0.5312, 0.2273], ["B", 0.5816, 0.7658, 0.6288], ["N", 0.8526, 0.5606, 0.4597], ["N", 0.059, 0.7583, 0.1945], ["B", 0.6142, 0.2125, 0.5915], ["N", 0.8585, 0.4676, 0.8679], ["B", 0.3657, 0.705, 0.9003], ["N", 0.9611, 0.4458, 0.6267], ["N", 0.6171, 0.5165, 0.3653], ["O", 0.4333, 0.7754, 0.2259], ["N", 0.3841, 0.9596, 0.42], ["O", 0.4069, 0.984, 0.092], ["O", 0.7001, 0.2433, 0.5176], ["N", 0.2406, 0.5952, 0.5789], ["N", 0.5688, 0.8872, 0.6076], ["B", 0.2215, 0.2113, 0.3075], ["N", 0.9208, 0.9129, 0.8017], ["Al", 0.6755, 0.8563, 0.4834], ["Al", 0.6912, 0.564, 0.504], ["Al", 0.3704, 0.8312, 0.1026], ["N", 0.1945, 0.8322, 0.4366], ["Al", 0.9189, 0.9143, 0.4416], ["N", 0.722, 0.3166, 0.8558], ["B", 0.708, 0.878, 0.0384], ["B", 0.1244, 0.6356, 0.1942], ["N", 0.3699, 0.3331, 0.8247], ["O", 0.9559, 0.8633, 0.5928], ["N", 0.1728, 0.0045, 0.8292], ["Al", 0.1833, 0.2556, 0.555], ["B", 0.4381, 0.4376, 0.852], ["Al", 0.6923, 0.1147, 0.1349], ["B", 0.8409, 0.3507, 0.8299]]}, "structure_after_r2scan": {"lattice_angstrom": [[11.361, 0.152, -0.138], [0.152, 11.437, -0.065], [-0.138, -0.065, 11.582]], "sites_fractional": [["O", 0.5945, 0.7843, 0.366], ["Al", 0.4663, 0.2106, 0.7805], ["O", 0.5765, 0.0879, 0.5738], ["O", 0.6631, 0.6053, 0.9221], ["N", 0.5091, 0.2206, 0.3813], ["Al", 0.4102, 0.6032, 0.5619], ["B", 0.5684, 0.5756, 0.703], ["Al", 0.7974, 0.694, 0.9018], ["Al", 0.4372, 0.2526, 0.2305], ["N", 0.9094, 0.6481, 0.0192], ["B", 0.537, 0.9989, 0.6472], ["B", 0.7578, 0.6571, 0.6718], ["N", 0.6204, 0.9768, 0.042], ["Al", 0.947, 0.5478, 0.7648], ["O", 0.1344, 0.7993, 0.7053], ["N", 0.505, 0.679, 0.6715], ["N", 0.9658, 0.1367, 0.1386], ["N", 0.7618, 0.9712, 0.4344], ["Al", 0.8877, 0.7392, 0.16], ["N", 0.1197, 0.5921, 0.0762], ["B", 0.8954, 0.1479, 0.0334], ["Al", 0.2275, 0.4324, 0.3163], ["Al", 0.8876, 0.4789, 0.0305], ["B", 0.7973, 0.0142, 0.3208], ["O", 0.2173, 0.4024, 0.4752], ["N", 0.522, 0.475, 0.7636], ["B", 0.2873, 0.9178, 0.4839], ["O", 0.387, 0.3992, 0.2958], ["N", 0.7287, 0.1099, 0.2805], ["Al", 0.1842, 0.6537, 0.7227], ["B", 0.3651, 0.416, 0.0228], ["B", 0.2705, 0.2802, 0.0484], ["N", 0.7508, 0.8493, 0.9212], ["N", 0.5618, 0.1936, 0.9232], ["N", 0.1486, 0.3034, 0.2691], ["Al", 0.2381, 0.6707, 0.421], ["N", 0.9161, 0.2778, 0.76], ["N", 0.0479, 0.03, 0.4867], ["B", 0.9933, 0.1157, 0.5701], ["N", 0.5488, 0.2772, 0.6692], ["O", 0.7622, 0.8303, 0.13], ["B", 0.809, 0.9258, 0.8468], ["N", 0.4428, 0.4908, 0.9653], ["Al", 0.066, 0.2661, 0.1389], ["B", 0.9187, 0.4984, 0.5376], ["N", 0.2803, 0.1972, 0.6852], ["B", 0.2265, 0.4698, 0.5738], ["O", 0.0863, 0.5845, 0.8053], ["N", 0.4025, 0.2942, 0.0606], ["Al", 0.2475, 0.0532, 0.1527], ["Al", 0.3831, 0.1158, 0.3987], ["N", 0.2174, 0.1613, 0.4322], ["O", 0.9226, 0.7586, 0.3987], ["N", 0.4778, 0.037, 0.7587], ["N", 0.6923, 0.5429, 0.6747], ["N", 0.1754, 0.5874, 0.2971], ["B", 0.9875, 0.0531, 0.2295], ["O", 0.5841, 0.6047, 0.1634], ["Al", 0.0796, 0.8692, 0.8366], ["N", 0.8467, 0.6783, 0.7517], ["B", 0.8758, 0.6555, 0.3776], ["N", 0.3192, 0.1527, 0.2531], ["Al", 0.6912, 0.4733, 0.829], ["N", 0.2418, 0.4052, 0.0456], ["Al", 0.2923, 0.0406, 0.7283], ["B", 0.4998, 0.215, 0.0294], ["B", 0.9667, 0.3153, 0.6564], ["B", 0.5179, 0.0277, 0.0988], ["N", 0.0256, 0.2367, 0.5772], ["O", 0.7741, 0.4466, 0.1221], ["Al", 0.4423, 0.8227, 0.3699], ["N", 0.7738, 0.1782, 0.0196], ["N", 0.6981, 0.7203, 0.572], ["O", 0.2158, 0.398, 0.6705], ["Al", 0.1179, 0.1126, 0.923], ["Al", 0.5217, 0.6444, 0.3032], ["O", 0.8281, 0.6361, 0.2649], ["N", 0.4344, 0.7428, 0.9878], ["Al", 0.1136, 0.8853, 0.5759], ["B", 0.2884, 0.3131, 0.7329], ["N", 0.9134, 0.065, 0.6479], ["B", 0.119, 0.8193, 0.0876], ["N", 0.0247, 0.3955, 0.0573], ["B", 0.5142, 0.3956, 0.6541], ["O", 0.2607, 0.9535, 0.5974], ["B", 0.0358, 0.6692, 0.0063], ["B", 0.1243, 0.0779, 0.4022], ["Al", 0.5389, 0.6114, 0.0158], ["Al", 0.1364, 0.8764, 0.2823], ["Al", 0.5054, 0.3893, 0.408], ["N", 0.5339, 0.1512, 0.1329], ["O", 0.7446, 0.0356, 0.8204], ["N", 0.1145, 0.0423, 0.2776], ["N", 0.4721, 0.4512, 0.5519], ["B", 0.9232, 0.9456, 0.6741], ["N", 0.4025, 0.6727, 0.4214], ["O", 0.3073, 0.6729, 0.815], ["N", 0.9126, 0.9735, 0.2836], ["N", 0.2151, 0.8912, 0.1313], ["N", 0.1965, 0.1793, 0.0445], ["N", 0.0827, 0.7856, 0.9749], ["Al", 0.6575, 0.1341, 0.4167], ["Al", 0.8761, 0.1266, 0.7861], ["O", 0.9602, 0.1238, 0.9293], ["Al", 0.5981, 0.0304, 0.8809], ["B", 0.1262, 0.4643, 0.054], ["B", 0.6933, 0.2323, 0.9342], ["Al", 0.7109, 0.5271, 0.2287], ["B", 0.5807, 0.7645, 0.6258], ["N", 0.857, 0.5611, 0.4602], ["N", 0.0594, 0.7623, 0.1922], ["B", 0.6131, 0.2075, 0.5945], ["N", 0.8604, 0.4673, 0.8686], ["B", 0.3675, 0.7082, 0.8991], ["N", 0.9587, 0.4446, 0.6316], ["N", 0.6193, 0.511, 0.3658], ["O", 0.4218, 0.767, 0.228], ["N", 0.3816, 0.9583, 0.4208], ["O", 0.4093, 0.9827, 0.1026], ["O", 0.7019, 0.2355, 0.5256], ["N", 0.2394, 0.5948, 0.5781], ["N", 0.5679, 0.886, 0.6052], ["B", 0.2196, 0.2102, 0.311], ["N", 0.9213, 0.9138, 0.7958], ["Al", 0.6739, 0.8538, 0.481], ["Al", 0.6931, 0.561, 0.5043], ["Al", 0.3688, 0.8313, 0.1039], ["N", 0.1939, 0.8334, 0.4363], ["Al", 0.9183, 0.9147, 0.4389], ["N", 0.7265, 0.3143, 0.8571], ["B", 0.7103, 0.8802, 0.0359], ["B", 0.1245, 0.6376, 0.1933], ["N", 0.3688, 0.3403, 0.8223], ["O", 0.9553, 0.8646, 0.5884], ["N", 0.1764, 0.0022, 0.8311], ["Al", 0.1826, 0.2582, 0.5578], ["B", 0.4383, 0.4425, 0.8506], ["Al", 0.6947, 0.1156, 0.1347], ["B", 0.8455, 0.3489, 0.8327]]}, "run_times": ["r²SCAN and HSE06 on the channel's crystal in our DFT code (4 atoms): 11 s on 16 vCPUs (Intel Xeon).", "melt, quench and vibrations of the glass with PET-MAD, 6 runs (139 atoms): 1,760 to 4,435 s each on 4 vCPUs (AMD EPYC, Intel Xeon).", "r²SCAN relaxation of the glass in our DFT code, 6 runs (139 atoms): 171 to 433 s each on 16 vCPUs (AMD EPYC, Intel Xeon).", "levels of the glass in our DFT code, once with HSE06 and twice with dielectric-dependent PBE0, 6 runs (139 atoms): 123 to 656 s each on 16 vCPUs (AMD EPYC, Intel Xeon).", "melt and quench of the insulator on the channel with PET-MAD, 10 runs (331 atoms): 2,403 to 5,247 s each on 16 vCPUs (AMD EPYC).", "r²SCAN relaxation of the stack in our DFT code, 10 runs (421 atoms): 452 to 1,083 s each on 16 vCPUs (AMD EPYC, Intel Xeon)."]}